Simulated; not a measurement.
{"formula": "CeC2", "space_group": "I4/mmm", "property": "relaxed structure and ground state", "method": {"name": "SCAN", "program": "VASP 6.6.1", "in_general": "The crystal is relaxed with density functional theory in VASP, a plane-wave PAW code, using SCAN, a meta-GGA functional, with spin. DFT starts from a learned potential's guess (PET-MAD or PET-OMat) where that lies near the starting structure, and from the starting structure too where the guess goes far. A few collinear magnetic orders are tried wherever a moment survives, and the relaxation keeps the starting symmetry unless such an order lowers it. All this is at 0 K, for perfectly ordered crystals, without zero-point energy, spin–orbit coupling, a Hubbard U or long-range dispersion forces. VASP gives the energies, forces and stresses, and our own optimiser moves the atoms and the cell, with the stress corrected for the finite cutoff."}, "notes": ["Ce's 4f electrons are in the valence. Functionals often place such levels poorly, and we haven't tested SCAN on them."], "structure": {"cell": {"a": 3.787, "c": 6.352}, "sites": [["Ce", "2a", 0, 0, 0], ["C", "4e", 0, 0, 0.3977]], "relaxed_in": "SCAN", "starting_structure": "a measured one from the Crystallography Open Database", "before_relaxation": {"space_group": "I4/mmm", "cell": {"a": 3.875, "c": 6.477}, "sites": [["Ce", "2a", 0, 0, 0], ["C", "4e", 0, 0, 0.4011]]}}, "values": {"volume_Å3_per_atom": 15.18, "density_g_per_cm3": 5.98, "formation_energy_eV_per_atom": -0.275, "band_gap_eV": 0.0, "magnetic_order": "antiferromagnetic", "net_spin_moment_μB_per_formula_unit": 0.0, "largest_atomic_spin_moment_μB": 0.67}, "measured": ["Measured at an unlisted temperature: a = 3.875 Å and c = 6.477 Å (Atoji, Journal of Chemical Physics 46, 1891, 1967; COD 1528322). The relaxed volume is 6.3% smaller. In the measured cell, the relaxed fractional coordinates put every atom within 0.03 Å of its measured place."], "notes_on_the_results": {"notes": ["Relaxed CeC₂: space group I4/mmm, 3 atoms in the primitive cell, 15.18 Å³ per atom, 5.98 g/cm³", "Neighbours: Ce has 10 C (2 at 2.53 and 8 at 2.76 Å) and 4 Ce at 3.79 Å. C has 1 C at 1.30 Å and 5 Ce (1 at 2.53 and 4 at 2.76 Å).", "Formation energy: −0.275 eV per atom, from fcc Ce (space group Fm-3m) and graphite (space group P6_3/mmc).", "Magnetism: antiferromagnetic, with no net moment. Spins are parallel out to 3.79 Å, and opposed in all of the Ce–Ce pairs at 4.15 Å and in none at 5.36 Å. The spins form alternating (001) layers, 3.2 Å apart. The moments within atomic spheres, whose radii are about 0.4 of each atom's shortest bond and so grow with it, are Ce ±0.67 μB.", "This is the lowest state found from nine collinear starts. On the structure relaxed from parallel spins, rougher runs with fewer k-points give the states these energies in meV per Ce, by the share of Ce–Ce pairs that are opposed: this order (none at 3.79 Å, all at 4.16 Å and none at 6.35 Å), −25; none at 3.79 Å, half at 4.16 Å and all at 6.35 Å, −8.3; all at 3.79 Å, half at 4.16 Å and none at 6.35 Å, −3.0; all at 3.79 Å, half at 4.16 Å and all at 6.35 Å, −2.3; parallel, 0. With each relaxed and with the full k-points, this state lies 29 meV per Ce below parallel spins. The list leaves out further states, from +11.7 up.", "Band gap (SCAN): none, so it is a metal. The density of states at the Fermi level, averaged over about 0.1 eV, is 0.60 per eV per atom."]}, "run_times": {"this_calculation": ["VASP, SCAN single point, 13 runs: from 40 s (3 atoms, 576 k-points, light settings) to 1.9 h (12 atoms, 144 k-points, spin-polarised, light settings) on 4 vCPUs, summing to 12 h.", "The learned potential PET-OMat, finite-difference Hessian to precondition DFT's relaxation, 5 runs: from 8 s to 15 s (both of those: 3 atoms) on 4 vCPUs, summing to 54 s.", "VASP, SCAN relaxation, 2 runs (3 atoms, 432 k-points, spin-polarised, 4 steps): 7.2 to 7.5 min each on 4 vCPUs.", "VASP, SCAN relaxation, 3 runs (spin-polarised): from 6.5 min (6 atoms, 216 k-points, 3 steps) to 63 min (12 atoms, 108 k-points, 4 steps) on 16 vCPUs, summing to 91 min.", "VASP, SCAN single point with band energies (6 atoms, 512 k-points, bands at 144 k-points, spin-polarised): 40 min on 16 vCPUs (Intel Xeon).", "Together these used 82 vCPU-hours."]}}